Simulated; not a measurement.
{"formula": "AgNO3", "space_group": "R3c", "property": "doping limits", "method": {"name": "r²SCAN supercells of the charged native defects, at one k-point, corrected for their size, and set against HSE06's band edges", "program": "VASP 6.6.1, with our DFT code for the band edges and the permittivity, and pydefect 0.10.1 for the correction", "known_error": "Where two crystals' limits differed by 0.75 eV or more, the one with the lower value had reached the higher measured carrier density in 26 of 26 p-type pairs, mostly against three oxides, and 36 of 47 n-type ones, and in wide gaps the limits can be too hopeful by 0.7 eV or more."}, "notes": ["The limits are from vacancies of Ag, N and O; the vacancy of a whole NO₃ ion; interstitial Ag, N and O; the antisites O on Ag, O on N, Ag on O and N on O. Net charges are in brackets, with any spin. With its electrons paired, each is taken at its usual charges, or, if it has none, at growing charges of both signs, up to one that is too great for it, and beyond 4 only as far as its ions' full charges lead. Unpaired electrons are tried where one of those states has a level for them. A listed state needn't be the defect's stable one anywhere in the gap, and at a high charge may include carriers that the host traps beside it. No molecular ion was calculated as an interstitial. The supercell has 60 atoms, and its images lie 9.6 Å apart. There, at one mean-value k-point, away from Γ, VASP relaxed 59 defect structures with PBEsol, and then, with r²SCAN, each defect's best at each charge that it held. A relaxation stops, often at its first step in the second functional, once it is predicted to gain under 4 meV more in the first or 8 meV in the second, and that gain is counted. One that runs out of steps may have up to 50 meV left. The size correction (after Kumagai and Oba) uses a static permittivity of 7.4 to 7.5 by axis.", "A limit is the Fermi level at which the first of these native defects costs nothing, and says nothing of whether a dopant dissolves or is shallow.", "The remaining notes are on the crystal's structure and ground state.", "r²SCAN puts Cu's and Ag's filled d levels too high, so such a compound's gap is typically 0.8 to 1.5 eV too narrow, and can close."], "caution": "Some of these results are doubtful; see the notes after them.", "values": {"host_band_gap_eV": 3.58, "p_type_limit_above_valence_band_eV": 0.22, "n_type_limit_below_conduction_band_eV": 1.54, "growth_for_these_limits": "the one that needs the least gas", "are_only_lower_bounds": true}, "structure": {"cell": {"a": 5.155, "c": 16.388}, "sites": [["Ag", "6a", 0, 0, 0], ["N", "6a", 0, 0, 0.2246], ["O", "18b", 0.1263, 0.3981, 0.3907]], "relaxed_in": "r²SCAN", "starting_structure": "a calculated one from the Materials Project"}, "ground_state": {"method": "r²SCAN", "program": "our DFT code", "energy_above_hull_meV_per_atom": 0, "magnetic_order": "none"}, "notes_on_the_results": {"notes": ["Aligned by the mean electrostatic potential, HSE06's valence-band top lies 0.92 eV below r²SCAN's, and its conduction-band bottom 0.50 eV above r²SCAN's, whose gap is 2.16 eV with the supercell's settings. The chemical potentials are bounded by the crystal's competing phases, calculated in our DFT code with r²SCAN at 0 K, and by N₂ and O₂ at 1000 K and 1 bar, with free energies from CODATA and the NIST-JANAF tables. Any lower form of its own formula is ignored.", "p-type limit: 0.22 eV, counted from the valence-band top into the gap. With the Fermi level there, the NO₃ vacancy (+) costs nothing. This is with chemical potentials, counted from the elements at 0 K, of −0.24 eV for Ag, −1.03 eV for N and −0.07 eV for O, in equilibrium with N₂ gas at 1000 K and 1 bar and solid AgO from the Materials Project. By these energies the crystal can't form from N₂ and O₂ at 1000 K and 1 bar (−1.03 eV for N and −1.10 eV for O), so the growth that needs the least of those gases is taken, whether or not it is the best. For p-type doping it is usually the worst.", "In that growth, with the Fermi level at the valence-band top, the formation energies, in the order in which the donors would pin it, are −0.22 eV for the NO₃ vacancy (+), −0.01 eV for interstitial Ag (+), 0.26 eV for Ag on O (+), 1.64 eV for O on N (+, spin 1), 2.23 eV for interstitial N (+), 2.60 eV for N on O (+) and 3.49 eV for O on Ag (+). For O on N (3+) there is only a rough estimate from PBEsol, by which it would pin the Fermi level later. Around the NO₃ vacancy (+), its 7 nearest Ag (at first 3.14 to 3.73 Å away) move about 0.1 Å outwards, counted from where the ion's middle was.", "n-type limit: 1.54 eV, counted from the conduction-band bottom into the gap. With the Fermi level there, the Ag vacancy (−) costs nothing. This is in the same growth.", "In that growth, with the Fermi level at the conduction-band bottom, the formation energies, in the order in which the acceptors would pin it, are −1.54 eV for the Ag vacancy (−), 0.62 eV for O on Ag (−), 1.30 eV for O on N (−), 2.04 eV for Ag on O (−) and 2.24 eV for N on O (−). For the N vacancy (5−), interstitial O (2−), O on Ag (3−), O on N (3−), O on N (5−), O on N (7−), O on N (2−), Ag on O (3−) and Ag on O (2−) there is only a rough estimate from PBEsol, by which each would pin the Fermi level later. Around the Ag vacancy (−), its 6 nearest O (at first 2.41 to 2.55 Å away) move about 0.05 Å outwards.", "HSE06 often falls short in a gap this wide. DD-RSH-CAM, a hybrid whose exact exchange follows the crystal's screening in r²SCAN, puts the band edges 5.9 eV apart, by our DFT code and without spin–orbit coupling. In oxides that is often 0.5 eV or more too wide. With its edges in place of HSE06's, the same defects would give a p-type limit of 1.83 eV and an n-type limit of 2.27 eV. That can't be trusted across so large a difference, but the limits from HSE06 are probably too hopeful.", "The O vacancy (2+), the O vacancy (+), interstitial N (5+), interstitial N (3+), interstitial N (4+), interstitial N (2+), O on Ag (3+), O on Ag (2+), O on N (2+), Ag on O (3+), Ag on O (2+), N on O (3+) and N on O (2+) are left out, since each doesn't hold that charge here, and takes electrons from the valence band or from distant atoms. N on O (3−) and N on O (2−) are left out, since each doesn't hold that charge here, and gives electrons to the conduction band or to distant atoms. Whether a defect holds a charge was tested only in PBEsol or r²SCAN, so a state that is left out might be held with the Fermi level between r²SCAN's band edge and HSE06's. The p-type limit lies beyond r²SCAN's own band edge, so such a state could pin the Fermi level sooner. A hole or an electron in a wide orbital that is made of a band's own states is taken to move with that band's edge from r²SCAN to HSE06. The formation energies above include that change, which is 1.85 eV for O on Ag (+).", "A self-trapped hole in the perfect crystal, which isn't counted here, costs nothing with the Fermi level 0.73 eV above the valence-band top, so by this method it pins the Fermi level there first.", "Another form of this crystal is 4 meV per atom lower, so this one may be unstable to a distortion that this supercell can't hold."]}, "run_times": {"this_property": ["Our DFT code, r²SCAN single point (10 atoms, 108 k-points): 4 s on 4 vCPUs (AMD EPYC).", "Our DFT code, HSE06 single point with band energies (10 atoms, 108 k-points, bands at 1 k-point): 16 s on 16 vCPUs (AMD EPYC).", "Our DFT code, r²SCAN single point with band energies (10 atoms, 196 k-points, bands at 4 k-points): 11 s on 4 vCPUs (Intel Xeon).", "Our DFT code, r²SCAN DFPT Γ-point phonons, permittivity and Born charges with their ground state (10 atoms, 128 k-points, further k-points of its own for the field's response): 27 s on 4 vCPUs (AMD EPYC 9R45).", "pydefect, finite-size charge corrections, 74 runs: 1 to 5 s each on 4 vCPUs, summing to 3.0 min.", "Our DFT code, r²SCAN DFPT permittivity and Born charges with their ground state (10 atoms, 128 k-points, further k-points of its own for the field's response): 12 s on 4 vCPUs (AMD EPYC 9R14).", "Our DFT code, RPA@r²SCAN dielectric matrix at one q-point with its ground state (10 atoms, 4 k-points, 1,128 empty bands, 150 eV screening cutoff): 6 s on 16 vCPUs (AMD EPYC).", "Our DFT code, DD-RSH-CAM single point (10 atoms, 108 k-points): 26 s on 16 vCPUs (Intel Xeon).", "Our DFT code, DD-RSH-CAM's screened stand-in single point with band energies (10 atoms, 108 k-points, bands at 1 k-point): 24 s on 16 vCPUs (AMD EPYC).", "Its runs, timed or not, include those on the perfect crystal, and any on an element, but not those behind its hull of competing phases."]}}